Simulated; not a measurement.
{"formula": "Mg3(BO3)2", "space_group": "Pnnm", "property": "relaxed structure and ground state", "method": {"name": "HSEsol", "program": "dft", "in_general": "The crystal is relaxed with density functional theory in a plane-wave PAW code, using HSEsol, a hybrid of PBEsol with a quarter of exact exchange at short range, with spin. DFT starts from a learned potential's guess (PET-MAD or PET-OMat) where that lies near the starting structure, and from the starting structure too where the guess goes far. A few collinear magnetic orders are tried wherever a moment survives, and the relaxation keeps the starting symmetry unless such an order lowers it. All this is at 0 K, for perfectly ordered crystals, without zero-point energy, spin–orbit coupling, a Hubbard U or long-range dispersion forces. Here r²SCAN relaxes each crystal first and searches its magnetic orders. HSEsol then relaxes it again on a coarser k-mesh, and its energy is corrected to the usual mesh by the change that r²SCAN shows between the two. In HSE06, where we tested it, that leaves an error of about 2 meV per atom in an insulator, and up to 20 in a metal. Where both functionals give a crystal no moments and a gap of over 0.15 eV, and r²SCAN shows that the coarser mesh displaces its structure, that is corrected in the same way.", "caveats": ["HSEsol keeps HSE06's screening length, which HSE06's authors chose partly by its agreement with 13 solids' measured band gaps, and this crystal may have been among them."]}, "structure": {"cell": {"a": 4.47, "b": 5.346, "c": 8.364}, "sites": [["Mg", "2a", 0, 0, 0], ["Mg", "4f", 0, 0.5, 0.1868], ["B", "4g", 0.4529, 0.2569, 0], ["O", "4g", 0.2512, 0.6775, 0], ["O", "8h", 0.2025, 0.7042, 0.3609]], "relaxed_in": "HSEsol", "starting_structure": "a measured one from the Crystallography Open Database", "before_relaxation": {"space_group": "Pnnm", "cell": {"a": 4.497, "b": 5.398, "c": 8.416}, "sites": [["Mg", "2a", 0, 0, 0], ["Mg", "4f", 0, 0.5, 0.1872], ["B", "4g", 0.4547, 0.2546, 0], ["O", "4g", 0.2502, 0.6778, 0], ["O", "8h", 0.2029, 0.7045, 0.3613]]}}, "values": {"volume_Å3_per_atom": 9.09, "density_g_per_cm3": 3.17, "formation_energy_eV_per_atom": -2.83, "band_gap_eV": 7.33, "least_direct_gap_eV": 7.69, "magnetic_order": "none"}, "measured": ["Measured at an unlisted temperature: a = 4.497 Å, b = 5.398 Å and c = 8.416 Å (Zeitschrift für Kristallographie 166, 129, 1984; COD 9011448). The relaxed volume is 2.2% smaller. In the measured cell, the relaxed fractional coordinates put every atom within 0.02 Å of its measured place."], "notes_on_the_results": {"notes": ["Relaxed Mg₃(BO₃)₂: space group Pnnm, 22 atoms in the primitive cell, 9.09 Å³ per atom, 3.17 g/cm³", "Neighbours: Mg1 has 6 O (2 at 2.06 and 4 at 2.08 Å) [MgO₆ octahedron, angles 68 to 112°]. Mg2 has 6 O (2 at 2.03, 2 at 2.10 and 2 at 2.15 Å) [MgO₆ octahedron, angles 82 to 105°]. B has 3 O (1 at 1.37 and 2 at 1.38 Å). O1 has 1 B at 1.37 Å and 3 Mg (1 at 2.06 and 2 at 2.15 Å). O2 has 1 B at 1.38 Å and 3 Mg (1 at 2.03, 1 at 2.08 and 1 at 2.10 Å). The shortest Mg–Mg distance is 3.10 Å.", "Formation energy: −2.830 eV per atom, from hcp Mg (space group P6_3/mmc), α-rhombohedral B (space group R-3m) and O₂ molecules.", "Magnetism: no moments.", "r²SCAN had relaxed the crystal to 9.27 Å³ per atom.", "Band gap (HSEsol): 7.33 eV, indirect, from a point near k = (0.43, 0, 0) to Γ. The least direct gap is 7.69 eV, at Γ. On this structure r²SCAN's gap is 6.37 eV, and its least direct gap is 6.71 eV. Here k is in the reciprocal axes of the conventional cell."]}, "run_times": {"this_calculation": ["The learned potential PET-MAD, first guess at the structure, which DFT may not use (22 atoms): 10 s on 4 vCPUs (Intel Xeon).", "r²SCAN single point, 4 runs (22 atoms): from 4 s (18 k-points) to 15 s (180 k-points) on 4 vCPUs (AMD EPYC), summing to 35 s.", "r²SCAN relaxation (22 atoms, 48 k-points, 6 steps): 8 s on 4 vCPUs (AMD EPYC 9R45).", "HSEsol relaxation (22 atoms, 18 k-points, 6 steps): 1.9 min on 16 vCPUs (Intel Xeon).", "r²SCAN single point with band energies (22 atoms, 48 k-points, bands at 86 k-points): 4 s on 16 vCPUs (AMD EPYC).", "r²SCAN single point with band energies (22 atoms, 48 k-points, bands at 16 k-points): 8 s on 4 vCPUs (AMD EPYC).", "HSEsol single point with band energies (22 atoms, 32 k-points, bands at 1 k-point): 34 s on 16 vCPUs (Intel Xeon).", "Together these used 44 vCPU-minutes."]}}